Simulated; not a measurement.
{"formula": "Y2Ir3Ga9", "space_group": "Cmcm", "property": "orbital make-up of the electronic states", "method": {"name": "r²SCAN, with Löwdin's projections of the states", "program": "our DFT code", "known_error": "In our tests on 61 crystals, our DFT code and VASP agreed within 0.05 eV on a centre and 1 point on a share nine times in ten, but another choice of orbitals often changes a share by 10 to 60% of itself, and typically moves a centre by 0.1 eV, or by 0.3 for an early metal's d and 0.7 for a metal's p."}, "notes": ["Our DFT code projects the states on free atoms' orbitals, made orthogonal by Löwdin's method, and our own script averages over energy, so counts and shares are approximate.", "A shell's centre is the mean energy of the middle 80% of its filled states, over all its element's atoms, and its marks are the means around their 10% and 90% points. Its count includes its share of the bonds, so a formally empty shell has one too.", "Energies are from the Fermi level, and states are counted down to −12 eV, or −17 for Y 4d, Ga 4s and Ga 4p. A shell may have gaps between its marks, so its centre is a mean and needn't be a level. Weight in a distant band can pull a mark far out, and the centre too.", "Densities of states are of both spins, and are converged to about 5%, except beside narrow peaks and in dips. Those at the Fermi level are averaged over about 0.1 eV, so beside a steep edge they take in its tail.", "The rest of the states lies in shells that aren't named, such as most elements' outer s, or in no orbital, as between the atoms. Most metals' empty p shells aren't projected on, so their neighbours' counts and shares take in part of that weight.", "The d shell of Y is wide enough to take in part of the neighbours' states, so its weight in the filled states and at the Fermi level can be too high.", "These states are calculated without spin–orbit coupling, which would split Ir 5d."], "values": {"filled_shells": {"Y 4d": {"electrons_per_atom": 2.3, "centre_eV": -2.79, "lower_mark_eV": -7.3, "upper_mark_eV": -0.4}, "Ir 5d": {"electrons_per_atom": 8.0, "centre_eV": -3.04, "lower_mark_eV": -5.3, "upper_mark_eV": -1.3}, "Ga 4s": {"electrons_per_atom": 1.0, "centre_eV": -6.91, "lower_mark_eV": -10.4, "upper_mark_eV": -2.6}, "Ga 4p": {"electrons_per_atom": 2.1, "centre_eV": -3.94, "lower_mark_eV": -8.8, "upper_mark_eV": -0.8}}, "states_at_the_fermi_level_per_eV_per_atom": 0.25, "mean_states_per_eV_per_atom_in_ranges_from_the_fermi_level": {"−1.5 to 0 eV": 0.44, "−0.3 to 0 eV": 0.31, "0 to 0.3 eV": 0.22, "0 to 1.5 eV": 0.13}, "shares_at_the_fermi_level_percent": {"Ga 4p": 40, "Ir 5d": 24, "Y 4d": 24, "Ga 4s": 7, "the rest": 5}, "states_at_the_fermi_level_per_eV_per_atom_of_its_element": {"Y 4d": 0.43, "Ir 5d": 0.29, "Ga 4s": 0.027, "Ga 4p": 0.16}}, "structure": {"cell": {"a": 12.991, "b": 7.516, "c": 9.466}, "sites": [["Y", "8g", 0.1646, 0.1668, 0.25], ["Ir", "4a", 0, 0, 0], ["Ir", "8e", 0.3286, 0, 0], ["Ga", "4c", 0, 0.8703, 0.25], ["Ga", "8f", 0, 0.3343, 0.0664], ["Ga", "8g", 0.1032, 0.5595, 0.25], ["Ga", "16h", 0.1665, 0.1675, 0.5784]], "relaxed_in": "r²SCAN", "starting_structure": "a calculated one from the Materials Project"}, "ground_state": {"method": "r²SCAN", "program": "our DFT code", "energy_above_hull_meV_per_atom": 0, "magnetic_order": "none"}, "notes_on_the_results": {"notes": ["Within 1.5 eV of the Fermi level the density of states, per eV and atom and averaged over about 0.1 eV, is highest (0.64) at the upper end of that range. Within 1.5 eV of the Fermi level it is lowest (0.025) at +1.20 eV."]}, "run_times": {"this_property": ["Our DFT code, r²SCAN single point with density of states (28 atoms, 144 k-points, 700-point k-mesh for the density of states): 2.8 min on 16 vCPUs (Intel Xeon)."]}}